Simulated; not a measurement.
{"formula": "N2SeS2O2", "space_group": "C2/c", "property": "refractive index and optical absorption", "method": {"name": "r²SCAN+rVV10 by independent particles, moved to HSE06's gap, without excitons, local fields, phonons or spin–orbit coupling", "program": "dft", "known_error": "In our tests on three crystals of molecules or rare-gas atoms the refractive index was 6 to 9% too high, partly because their relaxed cells are denser than the measured ones."}, "notes": ["Local fields, which are strong in a molecule or a molecular ion, would lower the index most along its bonds, and can halve the birefringence.", "The onsets rest on HSE06's gap, which is too narrow in such crystals, and leave out excitons, which lower a real edge and so take back much of that error, or reverse it. In our two tests, that gap lay 0.3 and 0.4 eV above the measured edge of absorption.", "Coordinates of k are in the reciprocal axes of the conventional cell."], "caution": "The crystal's structure or ground state is in some doubt; see the notes after the results.", "values": {"refractive_index_at_long_wavelengths": 2.2, "electronic_permittivity": 4.83, "refractive_index_at_589_nm": 2.58, "refractive_index_at_589_nm_by_polarisation": {"at 29° from c": 1.78, "along b": 2.05, "at 21° from a": 3.55}, "birefringence_at_long_wavelengths": 1.081, "birefringence_at_589_nm": 1.765, "abbe_number": null, "onset_of_direct_absorption_at_1_per_μm_eV": 2.35, "onset_above_band_gap_eV": 0.04, "onset_of_direct_absorption_at_10_per_μm_eV": 2.43, "direct_absorption_at_589_nm_per_μm": 0, "efficiency_of_an_ideal_solar_cell_0.5_μm_thick_by_direct_absorption_percent": 15.2}, "structure": {"cell": {"a": 16.159, "b": 4.429, "c": 6.869, "beta": 98.18}, "sites": [["N", "8f", 0.074, 0.0932, 0.1921], ["Se", "4e", 0, 0.3764, 0.25], ["S", "8f", 0.1579, 0.1686, 0.1234], ["O", "8f", 0.1778, 0.4893, 0.0999]], "relaxed_in": "r²SCAN+rVV10", "starting_structure": "a calculated one from the Materials Project"}, "ground_state": {"method": "r²SCAN+rVV10", "program": "dft", "energy_above_hull_meV_per_atom": 361, "magnetic_order": "none"}, "notes_on_the_results": {"notes": ["Every transition is moved up by 0.66 eV, which makes the least direct gap 2.35 eV, as in HSE06. The band gap in HSE06 is 2.32 eV, and without phonons nothing is absorbed between the two.", "The transition across r²SCAN+rVV10's least direct gap, at the zone-boundary point k = (1, 0, 0), is allowed: its Kane energy 2|p|²/m is 1.44 eV, as a mean over polarisations.", "Some polarisation reaches 1 per μm at 2.35 eV, and at 2.64 eV all of them do, a spread of 0.29 eV. The first polarisation lies at 25° from a and the last along b, 90° apart.", "Up to 9 eV, the mean ε₂, smoothed by 0.1 eV, has 5 peaks, of which the lowest in energy and the most prominent are 6.2 at 2.8 eV, 6.0 at 3.5 eV, 6.7 at 6.6 eV and 3.1 at 8.2 eV.", "The mean index rises by 0.5230 from 656 to 486 nm, for an Abbe number of 3.0, which doesn't count, since the crystal absorbs at or near those wavelengths.", "Sunlight (AM1.5G) offers 8.7 mA/cm² above the band gap of 2.32 eV, of which a film 500 nm thick on a mirror, with no reflection at its front, absorbs 8.2. With only the radiative loss of a perfect absorber with that gap, a film's efficiency would be 15.2%.", "The remaining notes are on the crystal's structure and ground state.", "In our tests on crystals of molecules, so narrow a gap in r²SCAN+rVV10 was typically 25 to 40% narrower than HSE06's, which may itself be too narrow."]}, "run_times": {"this_property": ["HSE06 single point with band energies (14 atoms, 48 k-points, bands at 2 k-points): 17 s on 16 vCPUs (AMD EPYC).", "r²SCAN+rVV10 single point with independent-particle optics (14 atoms, 80 k-points, 40-point k-mesh for the optics, 99 bands, k·p interpolation between the k-points): 54 s on 4 vCPUs (Intel Xeon).", "r²SCAN+rVV10 single point with independent-particle optics (14 atoms, 80 k-points, 1 k-point for the optics, 22 empty bands): 39 s on 4 vCPUs (Intel Xeon).", "Together these used 11 vCPU-minutes."]}}